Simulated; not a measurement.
{"formula": "Ba2S", "space_group": "P4/nmm", "property": "relaxed structure and formation energy", "method": {"name": "r²SCAN+rVV10", "program": "dft", "known_error": "On layered crystals in our tests, it missed measured formation enthalpies by 0.08 eV per atom and volumes by 1.9% on average. Its competing phases and elements may have used any of our builds. Put on one zero, their energies agreed within 0.13 meV per atom in nine of ten, but about one magnetic run in fifty ended in another state."}, "notes": ["A learned potential took the relaxation's first steps, and DFT finished it. No distortion of lower symmetry was looked for, except any that an order of spins or orbitals brings, so the crystal may be unstable against one.", "The states at the Fermi level are averaged over about 0.1 eV.", "A label such as Ba1 counts that element's sites, in the structure's order.", "The formation energy is relative to bcc Ba and orthorhombic S₈."], "caution": "Some of these results are doubtful; see the notes after them.", "values": {"formation_energy_eV_per_atom": -1.592, "cohesive_energy_eV_per_atom": 4.1, "band_gap_eV": 0.0, "states_at_fermi_level_per_eV_per_atom": 0.53, "unenhanced_sommerfeld_coefficient_mJ_per_K2_per_mol_of_atoms": 1.25, "density_g_per_cm3": 3.94, "volume_Å3_per_atom": 43.04, "magnetic_order": "antiferromagnetic", "kind_of_order_is_decided_in_this_method": true, "net_moment_μB_per_formula_unit": 0.0, "dimensions_of_bonding": 2, "is_polar": false, "nearest_neighbours_Å": {"Ba–S": 3.15}, "neighbours": {"Ba1": "5 S (1 at 3.15 and 4 at 3.20 Å) [BaS₅ square pyramid]", "Ba2": "1 S at 3.15 Å", "S": "6 Ba (2 at 3.15 and 4 at 3.20 Å) [SBa₆ octahedron]"}, "energy_above_hull_meV_per_atom": null}, "structure": {"origin_choice": 2, "cell": {"a": 4.521, "c": 12.633}, "sites": [["Ba", "2c", 0.25, 0.25, 0.1222], ["Ba", "2c", 0.25, 0.25, 0.6235], ["S", "2c", 0.25, 0.25, 0.8732]], "relaxed_in": "r²SCAN+rVV10", "before_relaxation": {"source": "a calculated one from the Open Quantum Materials Database", "space_group": "P4/nmm", "origin_choice": 2, "cell": {"a": 4.557, "c": 12.762}, "sites": [["Ba", "2c", 0.25, 0.25, 0.122], ["Ba", "2c", 0.25, 0.25, 0.6269], ["S", "2c", 0.25, 0.25, 0.8731]]}}, "notes_on_the_results": {"notes": ["The energy above the hull has no value, since the competing phases weren't searched for spins that no one atom holds, which could lower them too. Nor were the elements, so the formation energy may be too low. The crystal's state without spin lies at least 62 meV per atom above the hull, by our list of measured and predicted phases in the same method, and perhaps much more.", "Through its 5 S, Ba1 shares edges with 8 Ba, and corners with 9 Ba (Ba–S–Ba 91 to 180°). Through its 1 S, Ba2 shares corners with 5 Ba (Ba–S–Ba 91 to 180°).", "The strongest bonds, judged by their lengths, form layers, and the shortest contact between those is Ba–Ba at 4.47 Å.", "The spin density's absolute value adds up to 0.88 μB per formula unit, and the moments within atomic spheres, without their signs, to 0.06. Before it's relaxed, this state lies 21 meV per atom below the one without spin. Another pattern of the spins is too close in energy to rank, so the pattern is in doubt, and with it the bands near the Fermi level. DFT often gives a metal weak moments that the real one lacks, so this one's may not be real.", "The lowest ferrimagnetic state lies 2.4 meV per atom above this one, with the full k-points and before either is relaxed.", "In its magnetic order, a distortion strains the crystal by up to 0.8% and shifts atoms by up to 0.03 Å, which is averaged out in the structure that is given.", "The Ba–Ba contact of 4.47 Å isn't counted as a bond, but is at most 5% longer than the bonds in Ba metal, so the crystal's bonding may well be three-dimensional after all."]}, "run_times": {"relaxation_and_ground_state": ["The learned potential PET-MAD, first guess at the structure, which DFT may not use (6 atoms): 14 s on 4 vCPUs (AMD EPYC).", "r²SCAN+rVV10 single point, 6 runs: from 8 s (6 atoms, 128 k-points, light settings) to 28 s (12 atoms, 64 k-points, spin-polarised, light settings) on 4 vCPUs (AMD EPYC), summing to 1.9 min.", "r²SCAN+rVV10 single point, 2 runs (12 atoms, 64 k-points, spin-polarised, light settings): 10 to 15 s each on 16 vCPUs (AMD EPYC).", "r²SCAN+rVV10 relaxation, 2 runs (6 atoms, 6 steps): 11 s (384 k-points) and 12 s (128 k-points, spin-polarised) on 16 vCPUs (AMD EPYC).", "r²SCAN+rVV10 single point, 22 runs: from 9 s (6 atoms, 400 k-points) to 3.6 min (12 atoms, 200 k-points, spin-polarised) on 4 vCPUs (Intel Xeon), summing to 24 min.", "r²SCAN+rVV10 relaxation (12 atoms, 64 k-points, spin-polarised, 7 steps): 78 s on 4 vCPUs (Intel Xeon).", "r²SCAN+rVV10 relaxation, 2 runs (12 atoms, spin-polarised): 63 s (80 k-points, 4 steps) and 1.7 min (200 k-points, 3 steps) on 16 vCPUs (Intel Xeon).", "r²SCAN+rVV10 single point with band energies (12 atoms, 200 k-points, bands at 148 k-points, spin-polarised): 58 s on 16 vCPUs (Intel Xeon).", "Together these used 3.1 vCPU-hours."]}}